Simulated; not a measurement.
{"formula": "Ba2CuTeO6", "space_group": "P-1", "property": "the gap in a hybrid made for molecules, with unscreened exchange at long range", "method": {"name": "a long-range corrected hybrid, starting from the crystal as relaxed in r²SCAN", "program": "dft", "settings": {"hybrid": "LC-wPBE"}, "run_in": "LC-ωPBE", "as_run": ["The DFT code calculated the crystal as relaxed in r²SCAN, with no atom moved and in its magnetic order, in LC-ωPBE, which has no exact exchange at short range and 100% at long range, on PBE."], "in_general": "CAM-B3LYP (Yanai et al., 2004) and LC-ωPBE (Vydrov and Scuseria, 2006) lack a crystal's screening. Spin–orbit coupling and zero-point motion are left out. Allowing for those, in our tests CAM-B3LYP's gaps were 1 to 3 eV too wide in semiconductors and main-group oxides, and LC-ωPBE's 4 to 5, reaching 5 and 7 with partly filled d shells. CAM-B3LYP was within about 1 eV in alkali halides and alkaline-earth fluorides. The DFT code gives the levels and the moments. Our own scripts find the band edges, taking levels between the k-mesh's points from a like hybrid of shorter range."}, "notes": ["The DFT code calculated the crystal as relaxed in r²SCAN, with no atom moved and in its magnetic order, in LC-ωPBE, which has no exact exchange at short range and 100% at long range, on PBE."], "values": {"band_gap_by_LC-ωPBE_in_eV": 8.67}, "structure": {"cell": {"a": 5.722, "b": 5.878, "c": 10.138, "alpha": 74.19, "beta": 88.72, "gamma": 61.06}, "sites": [["Ba", "2i", 0.1278, 0.7388, 0.3772], ["Ba", "2i", 0.2929, 0.4345, 0.8517], ["Cu", "2i", 0.3962, 0.1837, 0.2152], ["Te", "1a", 0, 0, 0], ["Te", "1f", 0.5, 0, 0.5], ["O", "2i", 0.1547, 0.6386, 0.1251], ["O", "2i", 0.1622, 0.0957, 0.1268], ["O", "2i", 0.1665, 0.1998, 0.3757], ["O", "2i", 0.328, 0.8826, 0.9105], ["O", "2i", 0.3709, 0.2756, 0.5931], ["O", "2i", 0.3798, 0.7963, 0.6418]], "relaxed_in": "r²SCAN", "starting_structure": "a calculated one from the Open Quantum Materials Database"}, "notes_on_the_results": {"notes": ["Band gap (LC-ωPBE): 8.67 eV, indirect. The least direct gap is 8.74 eV. That is in the zone of the magnetic cell, which is twice as large as the crystal's primitive cell and folds its bands. r²SCAN's own gap is 1.19 eV, and its least direct gap is 1.24 eV.", "Moments in LC-ωPBE: Cu 0.74 (0.64 before) μB, with a net moment of 0.00 μB per formula unit."]}, "run_times": {"this_calculation": ["LC-ωPBE single point (40 atoms, 12 k-points, spin-polarised): 5.3 min on 32 vCPUs (AMD EPYC).", "The DFT code, double-range-separated hybrid single point with band energies (40 atoms, 12 k-points, bands at 6 k-points, spin-polarised): 9.3 min on 32 vCPUs (AMD EPYC).", "Together these used 7.8 vCPU-hours."]}}